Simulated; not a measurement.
{"formula": "Dy2Zn(SO4)2(TeO3)2", "space_group": "P-1", "property": "Bader charges", "method": {"name": "r²SCAN, with Bader's analysis of the density", "program": "our DFT code", "known_error": "In our tests on ten compounds of lanthanides with 4f in the core, our DFT code's charge on the lanthanide was 0.03 to 0.08 e higher than VASP's, and no other element's differed by more."}, "notes": ["Sites are numbered by element in the order of the structure's list, and are given only where an element's atoms differ by 0.05 e or more.", "A Bader charge is not an oxidation state: in a salt it's usually smaller, and in an alloy it also counts how the atoms share the space.", "Our own script averages the atoms' charges, and gives any maximum of the density on a bond between two like atoms of a non-metal or metalloid to those atoms.", "The values leave out spin–orbit coupling.", "The remaining notes are on the crystal's structure and ground state.", "Dy is calculated as trivalent, with its 4f electrons held in the core, so their moment and levels are left out. Its PAW file is pslibrary's, regenerated with an added f projector that was set by agreement with VASP.", "The gap in r²SCAN is usually too narrow, but the 4f levels that are left out, above all Pr's and Tb's, can really lie inside a wide gap, and make the real one narrower still.", "The ground state's values with spin–orbit coupling are our DFT code's without it, plus the changes that VASP finds in r²SCAN, since our DFT code can't add it with our PAW files that hold 4f electrons in the core."], "structure": {"cell": {"a": 5.246, "b": 7.798, "c": 8.077, "alpha": 64.27, "beta": 73.23, "gamma": 85.52}, "sites": [["Dy", "2i", 0.0782, 0.2515, 0.5175], ["Zn", "1a", 0, 0, 0], ["Te", "2i", 0.4843, 0.7264, 0.1616], ["S", "2i", 0.2394, 0.7534, 0.7491], ["O", "2i", 0.1079, 0.5911, 0.7524], ["O", "2i", 0.1323, 0.7705, 0.9302], ["O", "2i", 0.1784, 0.924, 0.587], ["O", "2i", 0.2491, 0.5601, 0.395], ["O", "2i", 0.2489, 0.9231, 0.1676], ["O", "2i", 0.2789, 0.1937, 0.7473], ["O", "2i", 0.4708, 0.2675, 0.2861]], "relaxed_in": "r²SCAN", "starting_structure": "a calculated one from the Materials Project"}, "values": {"mean_charges_e": {"Dy": 2.32, "Zn": 1.42, "Te": 2.41, "S": 4.1, "O": -1.36}, "charges_of_unlike_sites_e": {"O1": -1.42, "O2": -1.42, "O3": -1.44, "O4": -1.28, "O5": -1.26, "O6": -1.27, "O7": -1.44}, "mean_basin_volumes_Å3": {"Dy": 13.2, "Zn": 8.4, "Te": 19.0, "S": 3.5, "O": 14.6}}, "ground_state": {"method": "r²SCAN", "program": "our DFT code", "energy_above_hull_meV_per_atom": 0, "magnetic_order_without_4f_moments": "none"}, "run_times": {"this_property": ["Our DFT code, r²SCAN single point with Bader charges (21 atoms, 140 k-points): 27 s on 16 vCPUs (AMD EPYC)."]}}